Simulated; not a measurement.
{"formula": "Sr2Y4Sb3N2", "space_group": "I4/mmm", "property": "Mössbauer parameters", "of": {"nucleus": "121Sb"}, "method": {"name": "r²SCAN+rVV10", "program": "dft", "known_error": "In our tests its isomer shifts missed 16 measured ones by 0.5 mm/s on average, and its quadrupole couplings missed 83 measured ones of various elements, three of them Sb's, by 10% in the median."}, "notes": ["The parameters are for atoms at rest. Velocities are for the γ ray of 37.13 keV. The coupling is eQVzz, for the ground level's tabulated quadrupole moment Q of −543 mb (Stone, IAEA, INDC(NDS)-0833, 2021). A site's number counts its element's sites in the structure's order.", "The isomer shift is against InSb, from the density at the nucleus by a straight line that is fitted to the measured shifts of 16 sites. In our tests that line put InSb itself at +0.47 mm/s, and not at zero. How well it ranks similar crystals hasn't been tested.", "Spin–orbit coupling is left out, which can move the gradients at and beside Sb. In our tests it moved some heavy elements' by next to nothing, and Bi's in Bi₂Se₃ by over half."], "structure": {"cell": {"a": 4.724, "c": 25.586}, "sites": [["Sr", "4e", 0, 0, 0.3061], ["Y", "8g", 0, 0.5, 0.082], ["Sb", "2a", 0, 0, 0], ["Sb", "4e", 0, 0, 0.1711], ["N", "4e", 0, 0, 0.4081]], "relaxed_in": "r²SCAN+rVV10", "starting_structure": "a calculated one from the Alexandria database"}, "values": {"sites": {"Sb1": {"isomer_shift_mm_per_s": 1.98, "quadrupole_coupling_mm_per_s": -2.38, "Vzz_1e21_V_per_m2": 5.44, "asymmetry": 0, "Vzz_axis": "along c"}, "Sb2": {"isomer_shift_mm_per_s": 1.7, "quadrupole_coupling_mm_per_s": -1.42, "Vzz_1e21_V_per_m2": 3.25, "asymmetry": 0, "Vzz_axis": "along c (towards a neighbouring Sr)"}}, "mean_isomer_shift_mm_per_s": 1.79}, "ground_state": {"method": "r²SCAN+rVV10", "program": "dft", "energy_above_hull_meV_per_atom": 107, "magnetic_order": "none"}, "notes_on_the_results": {"notes": ["By Löwdin's projections, Sb1's valence shell holds 1.48 s and 4.04 p electrons, of which the p orbital along the axis of Vzz holds 1.28 electrons, and the two across it 1.38 each on average; Sb2's valence shell holds 1.46 s and 4.01 p electrons, of which the p orbital along the axis of Vzz holds 1.33 electrons, and the two across it 1.34 each on average. These counts move charge from anions to cations, so they compare only between sites with like neighbours, and to about 0.03 electron. In our tests an imbalance of under 0.2 electron followed the gradient poorly. In a few test crystals an s electron was worth about −19 mm/s of shift, and a p electron +1."]}, "run_times": {"this_property": ["r²SCAN+rVV10 single point with electric field gradients (11 atoms, 675 k-points): 11 s on 16 vCPUs (AMD EPYC).", "r²SCAN+rVV10 single point with electric field gradients (11 atoms, 324 k-points): 34 s on 4 vCPUs (Intel Xeon).", "r²SCAN+rVV10 single point (11 atoms, 324 k-points): 44 s on 4 vCPUs (Intel Xeon).", "Together these used 8.1 vCPU-minutes."]}}